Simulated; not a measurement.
{"formula": "Zr13Bi3", "space_group": "Amm2", "property": "electric field gradients and quadrupole couplings", "method": {"name": "r²SCAN", "program": "dft", "known_error": "In our tests on 74 crystals, 83 quadrupole couplings of various elements lay typically 10% from the measured ones, and within 25% four times in five, though small ones can be far off."}, "notes": ["The gradients are for atoms at rest. Vzz is the tensor's principal value of largest size. A coupling is the size of eQVzz/h, for the isotope's tabulated quadrupole moment Q (Stone, IAEA, INDC(NDS)-0833, 2021, and for Bi arXiv:2503.19488). A site's number counts its element's sites in the structure's order. The gradients are calculated with harder PAW data than usual, which can change the gradients at elements other than Bi by about a tenth.", "Spin–orbit coupling is left out, which can move the gradients at and beside Bi. In our tests it moved some heavy elements' by next to nothing, and Bi's in Bi₂Se₃ by over half."], "caution": "Some of these results are doubtful; see the notes after them.", "values": {"sites": {"Zr1": {"Vzz_1e21_V_per_m2": 4.24, "asymmetry": 0.77, "isotope": "91Zr", "quadrupole_coupling_size_MHz": 18.1, "highest_NQR_line_MHz": 4.96}, "Zr2": {"Vzz_1e21_V_per_m2": 3.79, "asymmetry": 0.46, "isotope": "91Zr", "quadrupole_coupling_size_MHz": 16.1, "highest_NQR_line_MHz": 4.66}, "Zr3": {"Vzz_1e21_V_per_m2": -7.1, "asymmetry": 0.62, "isotope": "91Zr", "quadrupole_coupling_size_MHz": 30.2, "highest_NQR_line_MHz": 8.52}, "Zr4": {"Vzz_1e21_V_per_m2": 4.48, "asymmetry": 0.36, "isotope": "91Zr", "quadrupole_coupling_size_MHz": 19.1, "highest_NQR_line_MHz": 5.59}, "Zr5": {"Vzz_1e21_V_per_m2": -8.63, "asymmetry": 0.17, "isotope": "91Zr", "quadrupole_coupling_size_MHz": 36.7, "highest_NQR_line_MHz": 11.0}, "Zr6": {"Vzz_1e21_V_per_m2": 7.67, "asymmetry": 0.65, "isotope": "91Zr", "quadrupole_coupling_size_MHz": 32.6, "highest_NQR_line_MHz": 9.14}, "Zr7": {"Vzz_1e21_V_per_m2": 10.3, "asymmetry": 0.65, "isotope": "91Zr", "quadrupole_coupling_size_MHz": 44.0, "highest_NQR_line_MHz": 12.3}, "Bi1": {"Vzz_1e21_V_per_m2": 16.3, "asymmetry": 0.42, "Vzz_axis": "along c", "isotope": "209Bi", "quadrupole_coupling_size_MHz": 166, "highest_NQR_line_MHz": 27.3}, "Bi2": {"Vzz_1e21_V_per_m2": -16.3, "asymmetry": 0.93, "Vzz_axis": "at 44° to its shortest bond (to Zr)", "isotope": "209Bi", "quadrupole_coupling_size_MHz": 166, "highest_NQR_line_MHz": 25.6}}}, "structure": {"cell": {"a": 8.488, "b": 9.178, "c": 9.702}, "sites": [["Zr", "2a", 0, 0, 0], ["Zr", "2a", 0, 0, 0.4714], ["Zr", "2b", 0.5, 0, 0.4847], ["Zr", "4c", 0.2553, 0, 0.246], ["Zr", "4d", 0, 0.2422, 0.2324], ["Zr", "4e", 0.5, 0.2352, 0.7358], ["Zr", "8f", 0.2531, 0.2427, 0.9816], ["Bi", "2b", 0.5, 0, 0.0153], ["Bi", "4c", 0.2368, 0, 0.719]], "relaxed_in": "r²SCAN", "starting_structure": "a calculated one from the Alexandria database"}, "ground_state": {"method": "r²SCAN", "program": "dft", "energy_above_hull_meV_per_atom": 75, "magnetic_order": "none"}, "notes_on_the_results": {"notes": ["By Löwdin's projections, Bi1's p orbital along the axis of Vzz holds 1.18 electrons, and the two across it 1.24 each on average; Bi2's p orbital along the axis of Vzz holds 1.26 electrons, and the two across it 1.22 each on average. These counts move charge from anions to cations, so they compare only between sites with like neighbours, and to about 0.03 electron. In our tests an imbalance of under 0.2 electron followed the gradient poorly.", "At Zr1, Zr2, Zr3, Zr4, Zr5, Zr6 and Zr7, a coarser mesh of k-points may change the gradient by up to a quarter, or by 0.04 × 10²¹ V/m² where it is small.", "Where the asymmetry is near 1, Vzz's sign and axis say little."]}, "run_times": {"this_property": ["r²SCAN single point with electric field gradients, 2 runs (16 atoms, 800 eV cutoff): 76 s (500 k-points) and 82 s (256 k-points) on 16 vCPUs.", "r²SCAN single point (16 atoms, 256 k-points): 26 s on 16 vCPUs (AMD EPYC).", "Together these used 49 vCPU-minutes."]}}